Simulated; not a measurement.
{"formula": "LiSc3Ru2", "space_group": "P4/mmm", "property": "orbital make-up of the electronic states", "method": {"name": "r²SCAN, with Löwdin's projections of the states", "program": "our DFT code", "known_error": "In our tests on 61 crystals, our DFT code and VASP agreed within 0.05 eV on a centre and 1 point on a share nine times in ten, but another choice of orbitals often changes a share by 10 to 60% of itself, and typically moves a centre by 0.1 eV, or by 0.3 for an early metal's d and 0.7 for a metal's p."}, "notes": ["Our DFT code projects the states on free atoms' orbitals, made orthogonal by Löwdin's method, and our own script averages over energy, so counts and shares are approximate.", "A shell's centre is the mean energy of the middle 80% of its filled states, over all its element's atoms, and its marks are the means around their 10% and 90% points. Its count includes its share of the bonds, so a formally empty shell has one too.", "Energies are from the Fermi level, and states are counted down to −12 eV, or −17 for Sc 3d. A shell may have gaps between its marks, so its centre is a mean and needn't be a level. Weight in a distant band can pull a mark far out, and the centre too.", "Densities of states are of both spins, and are converged to about 5%, except beside narrow peaks and in dips. Those at the Fermi level are averaged over about 0.1 eV, so beside a steep edge they take in its tail.", "The rest of the states lies in shells that aren't named, such as most elements' outer s, or in no orbital, as between the atoms. Most metals' empty p shells aren't projected on, so their neighbours' counts and shares take in part of that weight.", "The d shell of Sc is wide enough to take in part of the neighbours' states, so its weight in the filled states and at the Fermi level can be too high."], "values": {"filled_shells": {"Sc 3d": {"electrons_per_atom": 1.8, "centre_eV": -1.74, "lower_mark_eV": -3.2, "upper_mark_eV": -0.3}, "Ru 4d": {"electrons_per_atom": 7.6, "centre_eV": -1.97, "lower_mark_eV": -3.1, "upper_mark_eV": -0.9}}, "states_at_the_fermi_level_per_eV_per_atom": 0.48, "mean_states_per_eV_per_atom_in_ranges_from_the_fermi_level": {"−1.5 to 0 eV": 0.98, "−0.3 to 0 eV": 0.57, "0 to 0.3 eV": 0.46, "0 to 1.5 eV": 0.53}, "shares_at_the_fermi_level_percent": {"Sc 3d": 49, "Ru 4d": 15, "the rest": 36}, "states_at_the_fermi_level_per_eV_per_atom_of_its_element": {"Sc 3d": 0.47, "Ru 4d": 0.21}}, "structure": {"cell": {"a": 3.223, "c": 10.838}, "sites": [["Li", "1a", 0, 0, 0], ["Sc", "1d", 0.5, 0.5, 0.5], ["Sc", "2h", 0.5, 0.5, 0.2155], ["Ru", "2g", 0, 0, 0.3467]], "relaxed_in": "r²SCAN", "starting_structure": "a calculated one from the Open Quantum Materials Database"}, "ground_state": {"method": "r²SCAN", "program": "our DFT code", "energy_above_hull_meV_per_atom": 18, "magnetic_order": "none"}, "notes_on_the_results": {"notes": ["Within 1.5 eV of the Fermi level the density of states, per eV and atom and averaged over about 0.1 eV, is highest (1.75) at the lower end of that range. Within 1.5 eV of the Fermi level it is lowest (0.14) at +0.75 eV."]}, "run_times": {"this_property": ["Our DFT code, r²SCAN single point with density of states (6 atoms, 484 k-points, 2,400-point k-mesh for the density of states): 50 s on 4 vCPUs (Intel Xeon)."]}}